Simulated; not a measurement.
{"formula": "FeGa4Al", "space_group": "I4/mcm", "property": "electric field gradients and quadrupole couplings", "method": {"name": "r²SCAN", "program": "dft", "known_error": "In our tests on 74 crystals, none a known magnet or with a U, 83 quadrupole couplings lay typically 10% from the measured ones, but small ones can be far off, and in four salts with nearly degenerate d orbitals Fe's Mössbauer splittings were mostly 1.6 to 3 times too large."}, "notes": ["The gradients are for atoms at rest. Vzz is the tensor's principal value of largest size. A coupling is the size of eQVzz/h, for the isotope's tabulated quadrupole moment Q (Stone, IAEA, INDC(NDS)-0833, 2021).", "The gradients are those of the magnetic state, whose order, uneven filling of the orbitals or slight distortion can give a site a gradient or an asymmetry that the structure's symmetry forbids. Where it makes a site's atoms differ, the largest is given. An NQR line leaves out the hyperfine field of that order, which would split it.", "The remaining notes are on the crystal's structure and ground state.", "r²SCAN puts the magnetic metals Cr, Fe and Co too low in energy beside many of their compounds, so one that has been made can seem unstable, most of all where that element is among its competing phases.", "r²SCAN can give a metal moments that are too large, or that the real one lacks, and can choose the wrong order."], "caution": "Some of these results are doubtful; see the notes after them.", "values": {"sites": {"Fe": {"Vzz_1e21_V_per_m2": -0.27, "asymmetry": 0.0}, "Ga": {"Vzz_1e21_V_per_m2": -6.57, "asymmetry": 0.65, "isotope": "69Ga", "quadrupole_coupling_size_MHz": 27.1, "highest_NQR_line_MHz": 14.5}, "Al": {"Vzz_1e21_V_per_m2": -4.57, "asymmetry": 0.0, "Vzz_axis": "along c (towards a neighbouring Fe)", "isotope": "27Al", "quadrupole_coupling_size_MHz": 16.2, "highest_NQR_line_MHz": 4.86}}}, "structure": {"cell": {"a": 6.287, "c": 9.59}, "sites": [["Fe", "4a", 0, 0, 0.25], ["Ga", "16l", 0.1541, 0.6541, 0.1446], ["Al", "4c", 0, 0, 0]], "relaxed_in": "r²SCAN", "starting_structure": "a calculated one from the Alexandria database"}, "ground_state": {"method": "r²SCAN", "program": "dft", "energy_above_hull_meV_per_atom": 49, "magnetic_order": "ferromagnetic"}, "notes_on_the_results": {"notes": ["By Löwdin's projections, Al's p orbital along the axis of Vzz holds 0.82 electrons, and the two across it 0.61 each on average. These counts move charge from anions to cations, so they compare only between sites with like neighbours, and to about 0.03 electron. In our tests such counts followed large changes of a gradient, but not always those of about 10%.", "At Fe and Ga, a coarser mesh of k-points may change the gradient by up to a quarter, or by 0.04 × 10²¹ V/m² where it is small."]}, "run_times": {"this_property": ["r²SCAN single point with electric field gradients, 2 runs (12 atoms, spin-polarised): 22 s (8×8×8 k-mesh) and 35 s (10×10×10 k-mesh) on 16 vCPUs (AMD EPYC).", "r²SCAN single point (12 atoms, 8×8×8 k-mesh, spin-polarised): 29 s on 16 vCPUs (AMD EPYC).", "Together these used 23 vCPU-minutes."]}}